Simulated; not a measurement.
{"formula": "CdSb2Se4", "space_group": "C2/m", "property": "electric field gradients and quadrupole couplings", "method": {"name": "r²SCAN+rVV10", "program": "dft", "known_error": "In our tests on 74 crystals, 83 quadrupole couplings of various elements lay typically 10% from the measured ones, and within 25% four times in five, though small ones can be far off."}, "notes": ["The gradients are for atoms at rest. Vzz is the tensor's principal value of largest size. A coupling is the size of eQVzz/h, for the isotope's tabulated quadrupole moment Q (Stone, IAEA, INDC(NDS)-0833, 2021). A site's number counts its element's sites in the structure's order.", "Spin–orbit coupling is left out, which can move the gradients at and beside Sb. In our tests it moved some heavy elements' by next to nothing, and Bi's in Bi₂Se₃ by over half.", "The remaining notes are on the crystal's structure and ground state.", "Without spin–orbit coupling, a narrow gap in r²SCAN+rVV10 of a compound of Sb, Te, Hg or Tl can be too wide as well as too narrow."], "values": {"sites": {"Cd": {"Vzz_1e21_V_per_m2": 1.2, "asymmetry": 0.23}, "Sb": {"Vzz_1e21_V_per_m2": -10.7, "asymmetry": 0.09, "Vzz_axis": "at 37° to its shortest bond (to Se)", "isotope": "121Sb", "quadrupole_coupling_size_MHz": 141, "highest_NQR_line_MHz": 42.1}, "Se1": {"Vzz_1e21_V_per_m2": -14.3, "asymmetry": 0.57}, "Se2": {"Vzz_1e21_V_per_m2": 13.3, "asymmetry": 0.46}}}, "structure": {"cell": {"a": 13.503, "b": 4.023, "c": 7.439, "beta": 100.31}, "sites": [["Cd", "2a", 0, 0, 0], ["Sb", "4i", 0.2663, 0, 0.7567], ["Se", "4i", 0.1203, 0, 0.3531], ["Se", "4i", 0.374, 0, 0.093]], "relaxed_in": "r²SCAN+rVV10", "starting_structure": "a calculated one from the Alexandria database"}, "ground_state": {"method": "r²SCAN+rVV10", "program": "dft", "energy_above_hull_meV_per_atom": 25, "magnetic_order": "none"}, "notes_on_the_results": {"notes": ["By Löwdin's projections, Sb's p orbital along the axis of Vzz holds 0.88 electrons, and the two across it 0.79 each on average. These counts move charge from anions to cations, so they compare only between sites with like neighbours, and to about 0.03 electron. In our tests an imbalance of under 0.2 electron followed the gradient poorly."]}, "run_times": {"this_property": ["r²SCAN+rVV10 single point with electric field gradients (7 atoms, 200 k-points): 39 s on 4 vCPUs (Intel Xeon).", "r²SCAN+rVV10 single point (7 atoms, 200 k-points): 48 s on 4 vCPUs (Intel Xeon).", "Together these used 5.8 vCPU-minutes."]}}